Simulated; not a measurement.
{"subject": "Diffusion of O in place of N, with one N vacancy, along the Σ5 (310)[001] symmetric tilt boundary of ZrN (rock salt)", "series": ["Vacancies, alone or with a guest, diffusing along the Σ5 (310)[001] symmetric tilt boundary of ZrN (rock salt), in which the moving element changes", "Diffusion of O in place of N, with one N vacancy, along grain boundaries of ZrN (rock salt), in which the boundary changes"], "method": "Plane-wave PAW r²SCAN, at a cutoff of 540 eV, with no spin–orbit coupling, zero-point energy, tunnelling or entropy. The periodic cell has 128 sites and one defect, 8.6 Å from its images. Its size is fixed, as are the atoms at its second boundary, 12.3 Å away. The perfect crystal's cell has 128 sites, and meshes that are about as dense. A learned potential proposed the defect's forms and the hops between them, some of several atoms at once, within about 4.5 Å of the boundary. An optimiser of ours then relaxed on r²SCAN's forces the forms that might be lowest, and the forms and saddles of the lowest routes, aiming at 0.03 eV/Å, on 6 k-points and with a Gaussian smearing of 0.25 eV. Those runs had no spin. It passed by those of the host's hops that the potential, corrected by the case's DFT results, put about 0.3 eV or more under their route's top. Hops in which atoms pass from site to site in a ring round the cell were left out. Each relaxed hop was traced from end to end, in steps that move no atom by more than about 1 Å, so a short one may have no points but its ends and its top. No frequencies were calculated. Each energy is a single point on 34 k-points, with a search for lower electronic states, extrapolated from a smearing of 0.15 eV. There the program solves a few k-points and interpolates to the rest, and the search's trials take a coarser mesh. The other methods are such single points on r²SCAN's deciding structures, on 34 k-points, scaled to their own volume of ZrN: PBEsol (510 eV, lengths × 0.9925) and RPBE (510 eV, lengths × 1.0074). Lengths, charges and moments are r²SCAN's. A route is a chain of hops that carries O on without end, at least partly along the named direction, and its migration barrier is its highest point over that defect's lowest form. A guest and its vacancy or extra atom travel together, within about half the cell's width, so routes on which they part are left out. Of the host's atoms only N was sent from site to site, so forms and routes with antisites weren't sought, though any that turned up count. They could raise or lower the barrier. Each migration barrier counts from the lowest state in its own cell, so where the boundary binds the mover it can have a higher one than the crystal and still carry more.", "known_errors": "In random cases without a gap, a second search, twice as hard and on another potential, changed the easiest direction's value by 0.03 eV on average (2% of the mean value), and by over 0.1 eV in 4 of 32, and the other direction's by 0.02 eV on average (1% of the mean value), and by over 0.1 eV in 3 of 32. In tests, mostly of metals' grain boundaries, a new search in a cell of about twice the area changed the easiest direction's value by 0.15 eV on average (8% of the mean value), and by over 0.1 eV in 7 of 12, and the other direction's by 0.13 eV on average (6% of the mean value), and by over 0.1 eV in 3 of 11. One ordered boundary or interface at 0 K isn't a real one, which is more disordered and has many routes.", "lab_check": "Too few measurements could be compared to pass or fail our migration barriers in conducting compounds. The mean error of r²SCAN was 1.56 eV for 3 loosely measured activation energies of guests in films of TiN (205% of their size, with all of ours too high). Such measurements disagree widely, and a film may have open gaps between its grains.", "clean_boundary": {"method": "r²SCAN", "crystal": "rock salt", "sigma": 5, "disorientation_deg": 36.87, "energy_J_m2": 1.948, "excess_volume_A": 0.68, "work_of_separation_J_m2": 2.19, "roomiest_hole_radius_A": 2.25, "roomiest_hole_radius_in_the_bulk_A": 1.99, "repeat_in_coincidence_cells": 1, "found_by": "A search of 2,754 trials on interatomic potentials, ranked by the learned PET-MAD, varied the grains' slide, the boundary's number of atoms and its repeat, at the crystal's composition. r²SCAN relaxed the lowest candidates, and this is the lowest of those that ended soundly, or the simplest that ties with it. Another form lies within 3% of its energy."}, "doubts": ["Some of these results are doubtful; see the notes after them."], "in_the_perfect_crystal": [{"defect": "O in place of N, with one N vacancy", "searched": {"PET-MAD": {"starts": 20, "forms": 14, "paths": 49}, "r²SCAN": {"forms": 7, "paths": 2}}, "forms": [{"form": "A", "O": {"neighbours_A": {"Zr": [2.37, 2.37, 2.37, 2.37, 2.37, 2.37]}, "next_atom_beyond_those_A": 3.22, "Voronoi_volume_A3": 13.2, "from_the_nearest_N_site_A": 0.0, "Bader_charge_e": -1.53}, "emptiest_N_site_before_it_was_emptied": {"neighbours_A": {"Zr": [2.29, 2.29, 2.29, 2.29, 2.29, 2.29]}, "next_atom_beyond_those_A": 3.24, "Voronoi_volume_A3": 12.1}, "nearest_atom_to_that_site_now_A": 2.32, "O_to_that_A": 6.49, "over_the_lowest_form_eV": {"r²SCAN": 0.0}}, {"form": "B", "O": {"neighbours_A": {"Zr": [2.37, 2.37, 2.37, 2.37, 2.37, 2.38]}, "next_atom_beyond_those_A": 3.22, "Voronoi_volume_A3": 13.2, "from_the_nearest_N_site_A": 0.01, "Bader_charge_e": -1.53}, "emptiest_N_site_before_it_was_emptied": {"neighbours_A": {"Zr": [2.29, 2.29, 2.29, 2.29, 2.29, 2.29]}, "next_atom_beyond_those_A": 3.24, "Voronoi_volume_A3": 12.1}, "nearest_atom_to_that_site_now_A": 2.32, "O_to_that_A": 7.24, "over_the_lowest_form_eV": {"r²SCAN": 0.02}}, {"form": "C", "O": {"neighbours_A": {"Zr": [2.33, 2.33, 2.36, 2.36, 2.37, 2.37]}, "next_atom_beyond_those_A": 3.19, "Voronoi_volume_A3": 13.0, "from_the_nearest_N_site_A": 0.04, "Bader_charge_e": -1.53}, "emptiest_N_site_before_it_was_emptied": {"neighbours_A": {"Zr": [2.29, 2.29, 2.29, 2.29, 2.29, 2.29]}, "next_atom_beyond_those_A": 3.24, "Voronoi_volume_A3": 12.1}, "nearest_atom_to_that_site_now_A": 2.32, "O_to_that_A": 3.28, "over_the_lowest_form_eV": {"r²SCAN": 0.05}}, {"form": "D", "O": {"neighbours_A": {"Zr": [1.99, 1.99, 2.11, 2.11], "N": [2.38, 2.38]}, "next_atom_beyond_those_A": 3.58, "Voronoi_volume_A3": 12.1, "from_the_nearest_N_site_A": 1.84, "Bader_charge_e": -1.39}, "emptiest_N_site_before_it_was_emptied": {"neighbours_A": {"Zr": [2.29, 2.29, 2.29, 2.29, 2.29, 2.29]}, "next_atom_beyond_those_A": 3.24, "Voronoi_volume_A3": 12.1}, "nearest_atom_to_that_site_now_A": 1.85, "O_to_that_A": 1.85, "over_the_lowest_form_eV": {"r²SCAN": 1.77}}, {"form": "E", "O": {"neighbours_A": {"Zr": [2.18, 2.2, 2.21, 2.53, 2.53, 2.65], "N": [2.44]}, "next_atom_beyond_those_A": 2.94, "Voronoi_volume_A3": 12.4, "from_the_nearest_N_site_A": 0.37, "Bader_charge_e": -1.46}, "emptiest_N_site_before_it_was_emptied": {"neighbours_A": {"Zr": [2.29, 2.29, 2.29, 2.29, 2.29, 2.29]}, "next_atom_beyond_those_A": 3.24, "Voronoi_volume_A3": 12.1}, "nearest_atom_to_that_site_now_A": 1.87, "O_to_that_A": 3.56, "host_atoms_well_off_their_sites": 1, "over_the_lowest_form_eV": {"r²SCAN": 2.72}}], "main_hops": [{"hop": 1, "between_forms": ["C", "D"], "atoms_that_move_A": [["O", 1.88]], "O_at_the_top": {"neighbours_A": {"Zr": [1.98, 1.98, 2.14]}, "next_atom_beyond_those_A": 2.56, "Voronoi_volume_A3": 13.4, "Bader_charge_e": -1.41}, "top_over_its_two_ends_eV": {"r²SCAN": [2.18, 0.46]}, "top_over_the_lowest_form_eV": {"r²SCAN": 2.22}}, {"hop": 2, "between_forms": ["C", "E"], "atoms_that_move_A": [["N", 1.87]], "N_at_the_top": {"neighbours_A": {"Zr": [1.97, 2.0, 2.08, 2.52], "O": [2.56], "N": [2.57]}, "next_atom_beyond_those_A": 3.2, "Voronoi_volume_A3": 13.0, "Bader_charge_e": -1.73}, "top_over_its_two_ends_eV": {"r²SCAN": [3.04, 0.36]}, "top_over_the_lowest_form_eV": {"r²SCAN": 3.08}}], "lowest_route_in_any_direction": {"hops_in_a_repeat": 8, "repeat_A": 3.24, "highest_hop": 2, "migration_barrier_eV": {"r²SCAN": 3.08, "PBEsol": 3.2, "RPBE": 2.83}}}], "at_the_boundary": [{"defect": "O in place of N, with one N vacancy", "searched": {"PET-MAD": {"starts": 112, "forms": 152, "paths": 1100}, "r²SCAN": {"forms": 28, "paths": 15, "further_tops_looked_at": 39}}, "forms": [{"form": "A", "O": {"height_A": 2.33, "neighbours_A": {"Zr": [2.18, 2.31, 2.39, 2.4, 2.48]}, "next_atom_beyond_those_A": 3.05, "Voronoi_volume_A3": 14.8, "from_the_nearest_N_site_A": 0.05, "Bader_charge_e": -1.46, "moment_muB": 0.01}, "emptiest_N_site_before_it_was_emptied": {"height_A": 2.31, "neighbours_A": {"Zr": [2.2, 2.24, 2.26, 2.29, 2.29]}, "next_atom_beyond_those_A": 3.07, "Voronoi_volume_A3": 13.7}, "nearest_atom_to_that_site_now_A": 2.16, "O_to_that_A": 5.87, "over_the_lowest_form_eV": {"r²SCAN": 0.0}}, {"form": "B", "O": {"height_A": 2.34, "neighbours_A": {"Zr": [2.18, 2.31, 2.36, 2.42, 2.42]}, "next_atom_beyond_those_A": 3.04, "Voronoi_volume_A3": 14.6, "from_the_nearest_N_site_A": 0.04, "Bader_charge_e": -1.47, "moment_muB": -0.01}, "emptiest_N_site_before_it_was_emptied": {"height_A": 2.31, "neighbours_A": {"Zr": [2.2, 2.24, 2.26, 2.29, 2.29]}, "next_atom_beyond_those_A": 3.07, "Voronoi_volume_A3": 13.7}, "nearest_atom_to_that_site_now_A": 2.17, "O_to_that_A": 5.92, "over_the_lowest_form_eV": {"r²SCAN": 0.02}}, {"form": "C", "O": {"height_A": 0.71, "neighbours_A": {"Zr": [2.24, 2.34, 2.35, 2.4, 2.47]}, "next_atom_beyond_those_A": 3.1, "Voronoi_volume_A3": 15.3, "from_the_nearest_N_site_A": 0.08, "Bader_charge_e": -1.49, "moment_muB": -0.0}, "emptiest_N_site_before_it_was_emptied": {"height_A": 1.34, "neighbours_A": {"Zr": [2.27, 2.3, 2.3, 2.32, 2.37, 2.46]}, "next_atom_beyond_those_A": 3.21, "Voronoi_volume_A3": 13.0}, "nearest_atom_to_that_site_now_A": 2.29, "O_to_that_A": 3.31, "over_the_lowest_form_eV": {"r²SCAN": 0.28}}, {"form": "D", "O": {"height_A": 2.36, "neighbours_A": {"Zr": [2.18, 2.28, 2.35, 2.43, 2.44]}, "next_atom_beyond_those_A": 3.04, "Voronoi_volume_A3": 14.6, "from_the_nearest_N_site_A": 0.06, "Bader_charge_e": -1.47, "moment_muB": -0.0}, "emptiest_N_site_before_it_was_emptied": {"height_A": 0.69, "neighbours_A": {"Zr": [2.21, 2.24, 2.29, 2.29, 2.38]}, "next_atom_beyond_those_A": 3.07, "Voronoi_volume_A3": 14.1}, "nearest_atom_to_that_site_now_A": 2.24, "O_to_that_A": 5.54, "over_the_lowest_form_eV": {"r²SCAN": 0.39}}, {"form": "E", "O": {"height_A": 0.29, "neighbours_A": {"Zr": [2.14, 2.14, 2.2, 2.44]}, "next_atom_beyond_those_A": 2.9, "Voronoi_volume_A3": 14.2, "from_the_nearest_N_site_A": 1.74, "Bader_charge_e": -1.42, "moment_muB": -0.0}, "emptiest_N_site_before_it_was_emptied": {"height_A": 3.54, "neighbours_A": {"Zr": [2.29, 2.29, 2.32, 2.33, 2.37, 2.58]}, "next_atom_beyond_those_A": 3.11, "Voronoi_volume_A3": 13.0}, "nearest_atom_to_that_site_now_A": 2.28, "O_to_that_A": 4.38, "over_the_lowest_form_eV": {"r²SCAN": 0.43}}, {"form": "F", "O": {"height_A": 2.31, "neighbours_A": {"Zr": [2.18, 2.18, 2.25, 2.34, 2.41]}, "next_atom_beyond_those_A": 3.02, "Voronoi_volume_A3": 13.7, "from_the_nearest_N_site_A": 0.02, "Bader_charge_e": -1.45, "moment_muB": 0.0}, "emptiest_N_site_before_it_was_emptied": {"height_A": 2.31, "neighbours_A": {"Zr": [2.2, 2.24, 2.26, 2.29, 2.29]}, "next_atom_beyond_those_A": 3.07, "Voronoi_volume_A3": 13.7}, "nearest_atom_to_that_site_now_A": 2.15, "O_to_that_A": 4.58, "over_the_lowest_form_eV": {"r²SCAN": 0.44}}, {"form": "G", "O": {"height_A": 0.27, "neighbours_A": {"Zr": [2.1, 2.16, 2.22, 2.42]}, "next_atom_beyond_those_A": 2.92, "Voronoi_volume_A3": 14.8, "from_the_nearest_N_site_A": 1.77, "Bader_charge_e": -1.42, "moment_muB": -0.0}, "emptiest_N_site_before_it_was_emptied": {"height_A": 0.69, "neighbours_A": {"Zr": [2.21, 2.24, 2.29, 2.29, 2.38]}, "next_atom_beyond_those_A": 3.07, "Voronoi_volume_A3": 14.1}, "nearest_atom_to_that_site_now_A": 2.25, "O_to_that_A": 2.7, "over_the_lowest_form_eV": {"r²SCAN": 0.69}}, {"form": "H", "O": {"height_A": 0.71, "neighbours_A": {"Zr": [2.03, 2.24, 2.25, 2.25]}, "next_atom_beyond_those_A": 2.48, "Voronoi_volume_A3": 13.0, "from_the_nearest_N_site_A": 2.3, "Bader_charge_e": -1.37, "moment_muB": 0.0}, "emptiest_N_site_before_it_was_emptied": {"height_A": 2.31, "neighbours_A": {"Zr": [2.2, 2.24, 2.26, 2.29, 2.29]}, "next_atom_beyond_those_A": 3.07, "Voronoi_volume_A3": 13.7}, "nearest_atom_to_that_site_now_A": 2.14, "O_to_that_A": 3.7, "over_the_lowest_form_eV": {"r²SCAN": 1.24}}], "main_hops": [{"hop": 1, "between_forms": ["G", "C"], "atoms_that_move_A": [["O", 2.74]], "O_at_the_top": {"height_A": 0.02, "neighbours_A": {"Zr": [2.01, 2.18]}, "next_atom_beyond_those_A": 2.42, "Voronoi_volume_A3": 16.2, "Bader_charge_e": -1.43, "moment_muB": -0.01}, "top_over_its_two_ends_eV": {"r²SCAN": [1.38, 1.78]}, "top_over_the_lowest_form_eV": {"r²SCAN": 2.06}}, {"hop": 2, "between_forms": ["F", "H"], "atoms_that_move_A": [["O", 2.29]], "O_at_the_top": {"height_A": 1.22, "neighbours_A": {"Zr": [2.09, 2.25, 2.26]}, "next_atom_beyond_those_A": 2.58, "Voronoi_volume_A3": 13.9, "moment_muB": -0.0}, "top_over_its_two_ends_eV": {"r²SCAN": [1.64, 0.85]}, "top_over_the_lowest_form_eV": {"r²SCAN": 2.08}}, {"hop": 3, "between_forms": ["F", "D"], "atoms_that_move_A": [["N", 3.05]], "N_at_the_top": {"height_A": 0.48, "neighbours_A": {"Zr": [2.21, 2.35, 2.51, 2.53, 2.65, 2.67]}, "next_atom_beyond_those_A": 3.12, "Voronoi_volume_A3": 15.4, "Bader_charge_e": -1.86, "moment_muB": 0.0}, "top_over_its_two_ends_eV": {"r²SCAN": [1.99, 2.04]}, "top_over_the_lowest_form_eV": {"r²SCAN": 2.43}}, {"hop": 4, "between_forms": ["one that isn't listed", "C"], "atoms_that_move_A": [["N", 3.22]], "N_at_the_top": {"height_A": 1.21, "neighbours_A": {"Zr": [2.1, 2.18, 2.35, 2.47], "O": [2.57]}, "next_atom_beyond_those_A": 2.77, "Voronoi_volume_A3": 14.3, "Bader_charge_e": -1.77, "moment_muB": -0.01}, "top_over_the_lowest_form_eV": {"r²SCAN": 2.51}}, {"hop": 5, "between_forms": ["G", "E"], "atoms_that_move_A": [["N", 3.24]], "N_at_the_top": {"height_A": 2.43, "neighbours_A": {"Zr": [2.04, 2.12, 2.15]}, "next_atom_beyond_those_A": 2.72, "Voronoi_volume_A3": 15.0, "Bader_charge_e": -1.8, "moment_muB": 0.0}, "top_over_its_two_ends_eV": {"r²SCAN": [1.91, 2.16]}, "top_over_the_lowest_form_eV": {"r²SCAN": 2.59}}], "lowest_route_along_[001]": {"hops_in_a_repeat": 11, "repeat_A": {"[001]": 4.59, "[1-30]": 0.0}, "highest_hop": 3, "migration_barrier_eV": {"r²SCAN": 2.43, "PBEsol": 2.34, "RPBE": 2.3}}, "lowest_route_along_[1-30]": {"hops_in_a_repeat": 20, "repeat_A": {"[001]": 0.0, "[1-30]": 7.25}, "highest_hop": 5, "migration_barrier_eV": {"r²SCAN": 2.59, "PBEsol": 2.75, "RPBE": 2.31}}}], "result": {"in the perfect crystal": {"migration_barrier_eV": {"r²SCAN": 3.08, "PBEsol": 3.2, "RPBE": 2.83}}, "along [001]": {"migration_barrier_eV": {"r²SCAN": 2.43, "PBEsol": 2.34, "RPBE": 2.3}}, "along [1-30]": {"migration_barrier_eV": {"r²SCAN": 2.59, "PBEsol": 2.75, "RPBE": 2.31}}, "segregation_energy_eV_negative_if_bound": {"r²SCAN": -1.04, "PBEsol": -1.12, "RPBE": -1.01}, "easiest_top_over_the_lowest_state_in_the_perfect_crystal_eV": {"r²SCAN": 1.4, "PBEsol": 1.22, "RPBE": 1.29}, "easiest_direction_less_the_perfect_crystal_eV": {"r²SCAN": -0.65, "PBEsol": -0.86, "RPBE": -0.53}, "agreement": "The methods agree on the sign. In r²SCAN, PBEsol and RPBE the migration barrier is lower along the boundary. They span 0.33 eV, or 38% of the largest.", "with_the_segregation_energy_counted": {"about": "That difference plus the segregation energy is the change in the activation energy of the flux that this defect carries, while it's dilute and in equilibrium with the perfect crystal. A strongly bound one soon fills its sites, and then gains less. Another defect may carry more.", "easiest_direction_less_the_perfect_crystal_eV": {"r²SCAN": -1.69, "PBEsol": -1.98, "RPBE": -1.54}, "agreement": "The methods agree on the sign. In r²SCAN, PBEsol and RPBE that flux has a lower activation energy along the boundary. They span 0.44 eV, or 22% of the largest."}, "log10_rates": {"about": "The common logarithm of (kT/h) exp(−E/kT), per second, with that migration barrier as E. The prefactor is assumed, and entropies and correlation are left out, so it may be off by a few powers of ten. It's for a defect that is already there.", "at_100_C": {"easiest direction": {"r²SCAN": -19.9, "PBEsol": -18.7, "RPBE": -18.2, "spread": 1.7}, "perfect crystal": {"r²SCAN": -28.7, "PBEsol": -30.3, "RPBE": -25.3, "spread": 5.0}}, "at_400_C": {"easiest direction": {"r²SCAN": -5.0, "PBEsol": -4.4, "RPBE": -4.1, "spread": 0.9}, "perfect crystal": {"r²SCAN": -9.9, "PBEsol": -10.8, "RPBE": -8.0, "spread": 2.8}}}}, "structures": {"of": "O in place of N, with one N vacancy, at the boundary, relaxed in r²SCAN", "cell_A": [[4.5859, 7.2509, 0.0], [-4.5859, 7.2509, 0.0], [0.0, 0.0, 24.5682]], "boundary_at_z_A": 12.28, "symbols": "Zr Zr Zr Zr Zr Zr Zr Zr N N N N N N N N Zr Zr Zr Zr Zr Zr Zr Zr Zr Zr Zr Zr Zr Zr Zr Zr Zr Zr Zr Zr Zr Zr Zr Zr Zr Zr Zr Zr Zr Zr Zr Zr Zr Zr Zr Zr Zr Zr Zr Zr Zr Zr Zr Zr Zr Zr Zr Zr Zr Zr Zr Zr Zr Zr Zr Zr N N N N N N N N N N N N N N N N N N N N N N N N N N N N N N N N N N N N N N N N N N N N N N N N N N N N N N O", "lowest_form_A": [[1.15, 7.18, 0.69], [3.44, 4.85, 1.14], [3.44, 1.22, 23.43], [1.15, 3.55, 23.88], [1.15, 14.43, 0.69], [3.44, 12.1, 1.14], [3.44, 8.47, 23.43], [1.15, 10.8, 23.88], [3.44, 7.19, 0.69], [1.15, 4.95, 1.34], [1.15, 1.32, 23.23], [3.44, 3.56, 23.88], [3.44, 14.44, 0.69], [1.15, 12.2, 1.34], [1.15, 8.57, 23.23], [3.44, 10.81, 23.88], [1.15, 2.9, 2.33], [3.44, 0.72, 2.76], [1.14, 5.78, 3.56], [3.45, 3.61, 4.4], [1.14, 1.4, 5.05], [3.43, 6.53, 5.8], [1.15, 4.3, 6.5], [3.43, 2.18, 7.26], [1.14, 7.21, 7.89], [3.46, 5.05, 8.75], [1.14, 2.94, 9.52], [3.54, 0.7, 9.97], [1.14, 5.97, 11.22], [3.44, 3.64, 11.62], [3.42, 0.09, 12.98], [1.15, 2.35, 13.43], [3.3, 4.4, 14.62], [1.15, 6.6, 15.08], [3.45, 1.5, 15.82], [1.15, 3.65, 16.7], [3.46, 5.85, 17.29], [1.15, 0.72, 18.05], [3.44, 2.96, 18.76], [1.15, 5.06, 19.52], [3.45, 0.02, 20.17], [1.15, 2.18, 21.02], [3.44, 4.36, 21.82], [1.15, 6.54, 22.24], [1.14, 10.14, 2.33], [3.44, 7.97, 2.76], [1.15, 13.04, 3.56], [3.43, 10.86, 4.4], [1.15, 8.65, 5.05], [3.45, 13.78, 5.8], [1.14, 11.55, 6.49], [3.45, 9.43, 7.26], [1.15, 14.45, 7.89], [3.42, 12.3, 8.74], [1.14, 10.14, 9.51], [3.33, 7.95, 9.96], [1.14, 13.12, 11.36], [3.44, 10.89, 11.62], [3.46, 7.34, 12.98], [1.15, 9.56, 13.4], [3.58, 11.65, 14.62], [1.15, 13.84, 15.06], [3.42, 8.75, 15.82], [1.15, 10.91, 16.66], [3.42, 13.1, 17.29], [1.15, 7.99, 18.06], [3.44, 10.21, 18.76], [1.15, 12.31, 19.51], [3.43, 7.27, 20.17], [1.15, 9.43, 21.02], [3.44, 11.61, 21.82], [1.14, 13.79, 22.24], [3.44, 2.91, 2.31], [1.15, 0.68, 2.8], [3.44, 5.77, 3.55], [1.14, 3.62, 4.37], [3.44, 1.42, 5.04], [1.15, 6.46, 5.73], [3.44, 4.36, 6.56], [1.15, 2.15, 7.28], [3.45, 7.21, 7.94], [1.14, 5.05, 8.76], [3.42, 2.9, 9.49], [3.47, 5.92, 10.94], [1.15, 3.66, 11.6], [1.15, 0.14, 12.95], [3.45, 2.34, 13.63], [1.15, 4.37, 14.58], [3.43, 6.6, 15.08], [1.15, 1.48, 15.82], [3.43, 3.62, 16.64], [1.15, 5.84, 17.34], [3.44, 0.78, 18.01], [1.15, 2.87, 18.83], [3.44, 5.09, 19.53], [1.15, 0.03, 20.2], [3.44, 2.17, 21.01], [1.15, 4.33, 21.76], [3.44, 6.55, 22.25], [3.44, 10.16, 2.32], [1.15, 7.93, 2.81], [3.44, 13.02, 3.55], [1.15, 10.88, 4.36], [3.44, 8.67, 5.04], [1.14, 13.72, 5.75], [3.44, 11.61, 6.56], [1.14, 9.41, 7.25], [3.42, 14.46, 7.94], [1.14, 12.34, 8.76], [3.45, 10.15, 9.49], [1.14, 7.92, 10.01], [3.41, 13.17, 10.94], [1.15, 10.88, 11.59], [1.15, 7.33, 12.98], [3.43, 9.59, 13.63], [3.44, 13.85, 15.08], [1.15, 8.77, 15.82], [3.44, 10.87, 16.64], [1.15, 13.1, 17.34], [3.44, 8.03, 18.01], [1.15, 10.14, 18.8], [3.44, 12.34, 19.53], [1.15, 7.28, 20.2], [3.44, 9.42, 21.01], [1.15, 11.58, 21.76], [3.44, 13.8, 22.25], [1.15, 0.66, 9.95]], "top_of_the_easiest_route_A": [[1.15, 7.18, 0.69], [3.44, 4.85, 1.14], [3.44, 1.22, 23.43], [1.15, 3.55, 23.88], [1.15, 14.43, 0.69], [3.44, 12.1, 1.14], [3.44, 8.47, 23.43], [1.15, 10.8, 23.88], [3.44, 7.19, 0.69], [1.15, 4.95, 1.34], [1.15, 1.32, 23.23], [3.44, 3.56, 23.88], [3.44, 14.44, 0.69], [1.15, 12.2, 1.34], [1.15, 8.57, 23.23], [3.44, 10.81, 23.88], [1.15, 2.91, 2.34], [3.43, 0.73, 2.76], [1.14, 5.8, 3.55], [3.45, 3.64, 4.41], [1.14, 1.42, 5.06], [3.41, 6.55, 5.81], [1.14, 4.34, 6.54], [3.46, 2.2, 7.31], [1.14, 7.25, 7.93], [3.44, 5.11, 8.74], [1.15, 2.87, 9.52], [3.87, 0.7, 10.09], [1.14, 5.74, 11.06], [3.44, 3.68, 11.58], [3.38, 0.05, 12.93], [1.15, 2.36, 13.45], [3.42, 4.35, 14.58], [1.15, 6.46, 15.12], [3.48, 1.43, 15.8], [1.15, 3.58, 16.66], [3.45, 5.83, 17.28], [1.15, 0.7, 18.05], [3.43, 2.91, 18.76], [1.15, 5.03, 19.5], [3.44, -0.01, 20.16], [1.15, 2.16, 21.0], [3.44, 4.35, 21.8], [1.15, 6.53, 22.23], [1.14, 10.16, 2.33], [3.45, 7.98, 2.76], [1.14, 13.06, 3.57], [3.43, 10.89, 4.41], [1.14, 8.67, 5.06], [3.46, 13.8, 5.81], [1.14, 11.6, 6.5], [3.42, 9.46, 7.31], [1.15, 14.5, 7.93], [3.44, 12.36, 8.74], [1.14, 10.31, 9.43], [2.98, 7.96, 10.1], [1.15, 13.22, 11.1], [3.44, 10.93, 11.58], [3.5, 7.3, 12.93], [1.15, 9.62, 13.32], [3.46, 11.6, 14.58], [1.15, 13.74, 15.03], [3.4, 8.68, 15.79], [1.15, 10.84, 16.63], [3.43, 13.08, 17.28], [1.15, 7.95, 18.06], [3.45, 10.16, 18.76], [1.15, 12.28, 19.52], [3.44, 7.24, 20.16], [1.15, 9.42, 21.0], [3.44, 11.6, 21.8], [1.15, 13.78, 22.23], [3.44, 2.93, 2.32], [1.14, 0.7, 2.81], [3.44, 5.79, 3.56], [1.14, 3.64, 4.39], [3.44, 1.44, 5.06], [1.14, 6.5, 5.75], [3.43, 4.39, 6.56], [1.14, 2.17, 7.28], [3.46, 7.26, 7.97], [1.14, 4.99, 8.76], [3.45, 2.89, 9.51], [3.45, 5.91, 10.93], [1.14, 3.54, 11.61], [1.15, 0.04, 12.92], [3.45, 2.29, 13.58], [1.15, 4.27, 14.59], [3.45, 6.54, 15.05], [1.15, 1.45, 15.82], [3.44, 3.59, 16.61], [1.15, 5.8, 17.28], [3.44, 0.75, 18.0], [1.15, 2.85, 18.82], [3.44, 5.06, 19.51], [1.15, 0.0, 20.19], [3.44, 2.15, 21.01], [1.15, 4.32, 21.75], [3.44, 6.54, 22.25], [3.44, 10.18, 2.32], [1.14, 7.95, 2.82], [3.44, 13.04, 3.56], [1.14, 10.89, 4.37], [3.44, 8.69, 5.06], [1.14, 13.76, 5.78], [3.44, 11.64, 6.56], [1.14, 9.46, 7.19], [3.42, 14.51, 7.96], [1.14, 12.42, 8.75], [3.42, 10.14, 9.51], [3.42, 13.16, 10.93], [1.14, 11.05, 11.57], [1.14, 7.82, 11.81], [3.43, 9.54, 13.58], [1.15, 11.58, 14.56], [3.44, 13.79, 15.05], [1.15, 8.71, 15.82], [3.44, 10.84, 16.61], [1.15, 13.04, 17.31], [3.44, 8.0, 17.99], [1.15, 10.11, 18.81], [3.44, 12.31, 19.52], [1.15, 7.26, 20.19], [3.44, 9.41, 21.01], [1.15, 11.57, 21.76], [3.44, 13.8, 22.25], [1.16, 0.69, 9.93]]}, "notes_on_the_results": {"doubts": ["For O in place of N, with one N vacancy, at the boundary: in r²SCAN, the cell without the defect is magnetic, which may be an artefact."]}, "run_times": ["search for forms and paths on the learned potential PET-MAD (127 atoms): 2,917 s on 16 vCPUs (Intel Xeon).", "r²SCAN relaxations of forms, paths and saddles in the DFT code, 15 runs (127 atoms): 15 to 216 s each on one H100.", "force constants on the learned potential PET-MAD, from which DFT's optimiser starts, 12 runs (127 atoms): 38 to 272 s each on 8 vCPUs (AMD EPYC, Intel Xeon).", "search for forms and paths on the learned potential PET-MAD, 12 runs (127 atoms): 3 to 798 s each on 8 vCPUs (AMD EPYC, Intel Xeon).", "r²SCAN single point, with a search for lower electronic states, in the DFT code, 22 runs (127 to 128 atoms): 29 to 178 s each on one H100.", "PBEsol stresses of the perfect crystal, for its lattice, in the DFT code (2 atoms): 11 s on 16 vCPUs (Intel Xeon).", "PBEsol single point, with a search for lower electronic states, in the DFT code, 9 runs (127 to 128 atoms): 20 to 28 s each on one H100.", "RPBE stresses of the perfect crystal, for its lattice, in the DFT code (2 atoms): 7 s on 16 vCPUs (AMD EPYC).", "RPBE single point, with a search for lower electronic states, in the DFT code, 9 runs (127 to 128 atoms): 21 to 27 s each on one H100.", "r²SCAN relaxations of forms, paths and saddles in the DFT code, 8 runs (127 atoms): 317 to 941 s each on 8 vCPUs (AMD EPYC 9755)."]}